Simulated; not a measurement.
{"formula": "SrFeAuP", "space_group": "P4/nmm", "property": "band gap", "method": {"name": "HSE06, without phonons or spin–orbit coupling", "program": "dft", "known_error": "In our tests HSE06 closed several narrow gaps, of up to 0.3 eV, and an optical one of 0.75 eV. A zero can also be false where the real crystal has a lower symmetry."}, "notes": ["The run keeps the crystal's symmetry, so it could miss a gap that needs orbitals or charges to order.", "The remaining notes are on the crystal's structure and ground state.", "r²SCAN puts the magnetic metals Cr, Fe and Co too low in energy beside many of their compounds, so one that has been made can seem unstable, most of all where that element is among its competing phases.", "In square sheets of Fe in tetrahedra, r²SCAN gives moments that are too large, and often a gap. Real crystals with such sheets are mostly metals, with smaller moments or, as in FeSe and LiFeAs, no magnetic order.", "r²SCAN can give a metal moments that are too large, or that the real one lacks, and can choose the wrong order."], "caution": "The crystal's structure or ground state is in some doubt; see the notes after the results.", "values": {"band_gap_eV": 0.0}, "structure": {"origin_choice": 2, "cell": {"a": 3.883, "c": 10.886}, "sites": [["Sr", "2c", 0.25, 0.25, 0.2604], ["Fe", "2a", 0.75, 0.25, 0], ["Au", "2b", 0.75, 0.25, 0.5], ["P", "2c", 0.25, 0.25, 0.8837]], "relaxed_in": "r²SCAN", "starting_structure": "a calculated one from the Alexandria database"}, "ground_state": {"method": "r²SCAN", "program": "dft", "energy_above_hull_meV_per_atom": 57, "band_gap_eV": 0.0, "band_gap_with_spin_orbit_eV": 0.0, "magnetic_order": "antiferromagnetic"}, "notes_on_the_results": {"notes": ["The remaining notes are on the crystal's structure and ground state.", "In its magnetic order, a distortion strains the crystal by up to 0.8%, which is averaged out in the structure that is given."]}, "run_times": {"this_property": ["HSE06 single point with band energies (16 atoms, 75 k-points, bands at 12 k-points, spin-polarised): 98 s on 16 vCPUs (AMD EPYC).", "HSE06 single point (16 atoms, 75 k-points, spin-polarised): 53 s on 16 vCPUs (AMD EPYC).", "Together these used 40 vCPU-minutes."]}}